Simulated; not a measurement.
{"material": "amorphous SiO₂/largely crystalline HfO₂ with an oxide layer of 50% Eu and 50% Lu, at 10.9×10¹⁴ cations/cm²", "family": "thinner and thicker dipole layers between amorphous silica and largely crystalline hafnia", "design": {"dopant": "Eu", "codopant": "Lu", "share": 50, "cations": 12}, "added_cations_1e14_per_cm2": {"Eu": 5.44, "Lu": 5.44}, "method": "Learned potentials made this structure. NEP89 quenched the two films, and PET-MAD relaxed them, and then, with every mass set to 25 u, melted the middle of the stack at 5000 K, held it at 3200 K for 4.5 ps, cooled it to 1400 K in 9 ps and then to 100 K, and relaxed it. r²SCAN in VASP at 420 eV (PAW, Γ point, dipole correction) then relaxed it for up to 12 steps, towards 0.12 eV/Å. Atoms tagged 0 stayed where the potentials put them, and those tagged 2 moved as one body. A threshold shift is the vacuum step of a blank, which is the same stack with a layer of HfO₂, less this stack's. The learned potential is poor for open 4f shells, so it melted Y in place of Eu, and only the DFT relaxation tells the two apart. There Eu is trivalent, with its 4f electrons held in the core, so their levels are left out of the gap. Our DFT code has no PAW file of Eu, Gd or Yb with 4f in the core, so VASP calculated these cells. The undoped ones are our DFT code's. The blank's layer has as many cations as this one. What HSE06 adds to the blank is taken from a blank with eight. No cell was tested for whether bonds still join the silica to the hafnia.", "check_against_measurements": "At this dose the method failed its check. With La, Al and Y, mean shifts from the blank were 0.37 V off, where predicting no shift gives 0.29, though the three came out in the measured order. From the stack with no layer, which wasn't the check's zero, they were 0.20 V off. The measured values were interpolated or scaled from other doses, and the other elements and quantities are unchecked at this one. No measured shift was compared for Eu. No measured shift was compared for Lu.", "limits": "There is no silicon channel, gate metal or fixed charge, and the layer was put at the interface by hand. The potentials have no explicit long-range electrostatics. PET-MAD's energies favour large dipoles more than r²SCAN's do, so it probably exaggerates differences between layers. The slab's free faces can set its gap. The melt's height is fixed by an assumed volume for each oxide, which the added thickness mostly repeats.", "note": "This is one small glass. Its step scatters from glass to glass by 0.6 to 1.2 V, depending on the layer, so only the mean of many is a prediction. A state's shares are of its weight inside VASP's PAW spheres, and another division would give other shares.", "zero_of_the_shifts": "The blank only adds HfO₂ to HfO₂, which should shift nothing, yet its vacuum step lies 0.41 ± 0.05 V from that of the stack with no layer, for an unknown cause. So the zero of these shifts is unsure by about that much, and those from the blank were mostly more negative than the measured ones.", "threshold_shift_of_all_cells_V": {"mean": -0.545, "standard_error": 0.083, "cells": 128, "mean_from_the_stack_with_no_layer": -0.135}, "r2SCAN": {"vacuum_step_hafnia_less_silica_eV": -0.437, "slab_gap_eV": 4.121, "highest_filled_state_shares": {"O": 0.94, "Si": 0.0, "Hf": 0.06, "Eu": 0.0, "Lu": 0.0}, "lowest_empty_state_shares": {"O": 0.15, "Si": 0.0, "Hf": 0.7, "Eu": 0.14, "Lu": 0.01}, "threshold_shift_V": -0.647, "largest_force_left_eV_per_angstrom": 0.784, "dopants": {"Eu": {"effective_coordination_number": 5.72, "oxygen_bond_angstrom": 2.312, "share_of_its_oxygens_on_Si": 0.55, "share_of_its_oxygens_on_Hf": 0.48}, "Lu": {"effective_coordination_number": 5.48, "oxygen_bond_angstrom": 2.207, "share_of_its_oxygens_on_Si": 0.48, "share_of_its_oxygens_on_Hf": 0.52}}, "Si_O_Si_bridges": 37, "oxygens_on_one_Si": 22, "O_O_bonds": 0}, "structure_from_the_learned_potentials": {"cell_angstrom": [10.5, 10.5, 30.0], "elements": "O O O Si O O Si O O Si Si Si O O Si Si O Si O Si O Si Si Si O O Si O Si O O O Si Si O O Si O O Si O O Si O O O O O O O O O O Si O Si Si O O Si O O O O O O O O Si O O O O O O O Hf Hf Hf Hf Hf Hf O Hf O Hf O O O O Hf O Hf O O O Hf O O Hf O O O O O O Hf Hf O O O O Hf Hf O O O O O O O O O O Hf O O O O O Hf Hf Hf Hf O Hf O Hf O O O O O Hf O O O Eu Lu O O O Lu Eu Lu O O O O Eu O Eu Lu Lu O O O O Eu Eu O Lu O O", "tags": "100100001000001110111101111100100010100001000010111100110001100001110101211222212111111212221122221122111111212121212111212221212211222212121221111111111111111111111111111111", "positions_angstrom": [[9.919, 10.476, 13.629], [1.394, 6.51, 7.305], [8.62, 4.161, 5.048], [10.105, 5.53, 10.005], [8.257, 10.079, 8.587], [5.277, 7.773, 5.519], [3.845, 8.242, 6.087], [9.301, 0.424, 6.486], [5.417, 8.289, 10.04], [4.896, 7.31, 8.798], [1.675, 0.043, 8.673], [8.517, 4.153, 8.176], [9.757, 8.275, 7.219], [2.667, 0.768, 7.636], [8.337, 10.102, 10.232], [7.138, 2.325, 10.704], [8.56, 2.992, 10.998], [6.628, 7.547, 6.373], [4.043, 6.261, 9.819], [3.213, 1.272, 10.944], [4.171, 1.998, 9.847], [6.406, 8.153, 11.377], [4.367, 3.67, 6.09], [7.64, 7.568, 16.299], [9.707, 0.205, 10.732], [0.475, 4.215, 10.065], [3.456, 6.252, 11.389], [9.813, 6.043, 11.601], [2.022, 5.938, 5.922], [6.277, 7.185, 7.94], [7.88, 8.671, 10.833], [3.202, 4.806, 5.956], [3.911, 0.792, 6.626], [8.727, 9.536, 7.137], [6.568, 2.737, 9.254], [3.847, 7.892, 7.691], [0.425, 9.348, 14.159], [3.892, 2.138, 5.668], [4.679, 3.568, 7.68], [0.535, 7.675, 8.025], [0.061, 2.708, 6.216], [7.156, 0.688, 10.821], [7.195, 4.681, 5.718], [7.486, 8.92, 6.305], [1.434, 8.998, 8.269], [0.747, 5.16, 5.206], [10.063, 1.029, 16.26], [3.81, 9.864, 5.845], [10.488, 6.95, 9.349], [6.25, 2.92, 11.905], [7.351, 9.194, 16.437], [2.112, 2.315, 11.478], [7.202, 4.192, 7.256], [10.064, 4.243, 5.867], [6.553, 6.583, 11.874], [0.633, 6.641, 12.438], [5.148, 2.332, 8.608], [7.341, 6.294, 5.657], [0.371, 0.977, 8.472], [6.89, 3.355, 15.011], [2.265, 0.162, 10.158], [2.702, 7.331, 5.333], [9.688, 4.899, 7.318], [8.979, 2.593, 8.292], [5.714, 4.137, 5.24], [0.861, 5.641, 13.677], [4.032, 0.574, 12.132], [8.538, 5.099, 9.526], [9.943, 1.676, 7.341], [3.639, 4.823, 12.189], [5.21, 1.019, 7.621], [8.987, 7.328, 17.275], [9.942, 0.867, 24.952], [3.934, 5.612, 15.542], [8.126, 0.892, 18.499], [1.193, 3.261, 22.936], [2.945, 4.678, 23.418], [1.192, 2.015, 24.524], [8.198, 7.26, 24.527], [4.323, 6.938, 17.034], [6.445, 4.679, 23.417], [3.949, 1.887, 18.744], [2.907, 9.776, 21.118], [7.585, 7.781, 20.902], [6.416, 4.827, 21.335], [1.11, 0.136, 20.415], [10.403, 2.84, 13.025], [8.204, 8.509, 22.945], [6.568, 9.807, 21.295], [1.194, 5.788, 23.137], [9.945, 9.924, 23.43], [1.196, 8.51, 22.944], [8.159, 4.032, 20.874], [3.928, 5.694, 18.589], [9.948, 8.556, 24.907], [2.944, 8.558, 24.9], [8.194, 2.013, 24.522], [2.942, 3.31, 24.893], [7.431, 3.488, 16.494], [7.031, 2.565, 18.308], [9.943, 3.309, 24.898], [4.693, 0.54, 23.134], [10.055, 4.441, 21.346], [8.342, 3.999, 18.876], [9.9, 9.955, 21.313], [2.124, 7.087, 16.984], [4.665, 5.118, 20.323], [3.874, 2.015, 15.689], [4.696, 5.792, 23.129], [0.072, 8.808, 15.673], [6.442, 3.309, 24.888], [2.986, 4.541, 21.21], [2.942, 9.926, 23.427], [9.67, 1.686, 14.523], [2.949, 6.115, 24.946], [5.237, 3.381, 19.327], [8.196, 0.536, 23.138], [10.387, 1.798, 20.453], [5.65, 7.291, 20.493], [8.218, 7.054, 14.886], [2.944, 0.87, 24.949], [7.135, 4.669, 14.063], [1.192, 0.538, 23.139], [4.691, 3.266, 22.934], [6.443, 9.927, 23.426], [7.369, 2.215, 20.499], [6.446, 6.116, 24.945], [1.088, 4.551, 19.097], [8.2, 3.26, 22.936], [8.196, 5.789, 23.134], [8.238, 0.405, 20.514], [4.681, 9.177, 20.363], [4.692, 2.016, 24.518], [4.697, 7.262, 24.524], [9.944, 6.114, 24.95], [9.945, 4.676, 23.422], [8.217, 9.028, 19.523], [1.196, 7.261, 24.529], [5.128, 0.324, 19.298], [6.447, 8.558, 24.898], [2.417, 1.809, 20.041], [4.695, 8.514, 22.942], [6.441, 0.869, 24.946], [1.199, 3.412, 20.716], [0.119, 5.029, 16.579], [5.282, 3.187, 14.686], [1.963, 9.761, 14.36], [6.062, 0.929, 13.01], [2.131, 4.896, 17.253], [7.674, 2.035, 14.327], [3.331, 0.543, 17.128], [3.253, 3.111, 17.294], [5.007, 5.449, 13.798], [7.852, 4.885, 12.063], [5.381, 10.027, 17.035], [4.042, 7.234, 12.569], [2.341, 2.608, 14.671], [5.569, 1.725, 17.163], [5.992, 9.186, 12.578], [9.282, 9.815, 17.477], [4.171, 8.595, 15.793], [2.098, 9.239, 16.82], [1.862, 3.729, 13.07], [0.022, 2.164, 10.856], [0.282, 8.055, 13.143], [0.805, 9.829, 18.643], [6.314, 6.823, 16.834], [1.842, 6.63, 11.36], [9.698, 5.596, 18.508], [3.953, 9.187, 13.655], [4.92, 0.424, 14.796], [10.229, 6.64, 15.387], [8.517, 6.22, 20.285], [4.267, 8.587, 18.435]]}, "structure_after_r2SCAN": {"cell_angstrom": [10.5, 10.5, 30.0], "elements": "O O O Si O O Si O O Si Si Si O O Si Si O Si O Si O Si Si Si O O Si O Si O O O Si Si O O Si O O Si O O Si O O O O O O O O O O Si O Si Si O O Si O O O O O O O O Si O O O O O O O Hf Hf Hf Hf Hf Hf O Hf O Hf O O O O Hf O Hf O O O Hf O O Hf O O O O O O Hf Hf O O O O Hf Hf O O O O O O O O O O Hf O O O O O Hf Hf Hf Hf O Hf O Hf O O O O O Hf O O O Eu Lu O O O Lu Eu Lu O O O O Eu O Eu Lu Lu O O O O Eu Eu O Lu O O", "tags": "100100001000001110111101111100100010100001000010111100110001100001110101211222212111111212221122221122111111212121212111212221212211222212121221111111111111111111111111111111", "positions_angstrom": [[9.999, 10.722, 13.557], [1.394, 6.51, 7.305], [8.62, 4.161, 5.048], [10.088, 5.518, 9.957], [8.257, 10.079, 8.587], [5.277, 7.773, 5.519], [3.845, 8.242, 6.087], [9.301, 0.424, 6.486], [5.393, 8.253, 10.057], [4.896, 7.31, 8.798], [1.675, 0.043, 8.673], [8.517, 4.153, 8.176], [9.757, 8.275, 7.219], [2.667, 0.768, 7.636], [8.342, 10.113, 10.224], [7.091, 2.325, 10.75], [8.508, 3.004, 11.038], [6.628, 7.547, 6.373], [4.131, 6.135, 9.698], [3.193, 1.296, 10.945], [4.106, 2.028, 9.814], [6.461, 8.055, 11.329], [4.367, 3.67, 6.09], [7.469, 7.052, 15.51], [9.703, 0.251, 10.72], [0.449, 4.194, 10.051], [3.495, 6.083, 11.225], [9.896, 6.135, 11.515], [2.022, 5.938, 5.922], [6.277, 7.185, 7.94], [7.904, 8.658, 10.798], [3.202, 4.806, 5.956], [3.911, 0.792, 6.626], [8.727, 9.536, 7.137], [6.553, 2.725, 9.278], [3.847, 7.892, 7.691], [0.404, 9.438, 13.924], [3.892, 2.138, 5.668], [4.679, 3.568, 7.68], [0.535, 7.675, 8.025], [0.061, 2.708, 6.216], [7.156, 0.668, 10.8], [7.195, 4.681, 5.718], [7.486, 8.92, 6.305], [1.434, 8.998, 8.269], [0.747, 5.16, 5.206], [9.986, 0.765, 16.253], [3.81, 9.864, 5.845], [10.473, 6.938, 9.312], [6.157, 2.775, 11.959], [7.153, 8.646, 15.855], [2.071, 2.275, 11.582], [7.202, 4.192, 7.256], [10.064, 4.243, 5.867], [6.666, 6.489, 11.758], [0.749, 6.813, 12.186], [5.148, 2.332, 8.608], [7.341, 6.294, 5.657], [0.371, 0.977, 8.472], [6.718, 3.114, 14.975], [2.265, 0.163, 10.161], [2.702, 7.331, 5.333], [9.688, 4.899, 7.318], [8.979, 2.593, 8.292], [5.714, 4.137, 5.24], [1.021, 5.837, 13.445], [4.057, 0.57, 12.09], [8.534, 5.1, 9.512], [9.943, 1.676, 7.341], [3.562, 4.655, 12.019], [5.21, 1.019, 7.621], [8.667, 6.704, 16.651], [9.779, 0.387, 24.498], [3.539, 5.01, 15.159], [7.77, 0.294, 18.162], [1.03, 2.78, 22.482], [2.782, 4.197, 22.963], [1.029, 1.535, 24.07], [8.035, 6.779, 24.073], [4.064, 6.421, 16.539], [6.281, 4.198, 22.963], [3.789, 1.33, 18.509], [2.746, 9.274, 20.702], [7.425, 7.183, 20.479], [6.265, 4.324, 20.896], [0.921, -0.312, 20.106], [10.334, 3.087, 12.967], [8.041, 8.029, 22.49], [6.384, 9.228, 20.864], [1.031, 5.308, 22.683], [9.782, 9.444, 22.976], [1.033, 8.029, 22.49], [8.028, 3.508, 20.496], [3.827, 5.2, 18.11], [9.785, 8.076, 24.452], [2.781, 8.078, 24.446], [8.031, 1.532, 24.068], [2.779, 2.83, 24.438], [6.929, 3.416, 16.538], [6.775, 2.05, 18.089], [9.78, 2.828, 24.443], [4.53, 0.059, 22.679], [9.913, 4.032, 20.904], [8.366, 3.188, 18.578], [9.702, 9.483, 20.905], [1.704, 6.486, 16.482], [4.506, 4.654, 19.892], [3.681, 1.566, 15.465], [4.532, 5.312, 22.675], [-0.086, 8.578, 15.268], [6.278, 2.829, 24.434], [2.796, 4.119, 20.745], [2.779, 9.446, 22.972], [9.901, 1.86, 14.683], [2.786, 5.635, 24.491], [5.054, 2.851, 19.047], [8.033, 0.056, 22.684], [10.222, 1.353, 20.111], [5.476, 6.742, 20.062], [8.36, 6.616, 14.185], [2.78, 0.389, 24.494], [6.89, 4.44, 14.073], [1.028, 0.057, 22.685], [4.528, 2.785, 22.48], [6.28, 9.446, 22.971], [7.164, 1.666, 20.194], [6.282, 5.635, 24.49], [0.893, 3.927, 18.507], [8.036, 2.78, 22.482], [8.033, 5.308, 22.679], [8.003, -0.141, 20.15], [4.5, 8.609, 19.98], [4.529, 1.535, 24.064], [4.534, 6.782, 24.069], [9.781, 5.634, 24.495], [9.782, 4.195, 22.968], [8.077, 8.431, 19.144], [1.032, 6.78, 24.074], [4.942, -0.234, 18.963], [6.283, 8.077, 24.443], [2.239, 1.33, 19.743], [4.532, 8.034, 22.487], [6.278, 0.389, 24.492], [1.017, 2.963, 20.251], [-0.112, 4.318, 15.848], [5.186, 2.642, 14.526], [1.915, 9.848, 14.354], [6.148, 0.784, 13.073], [1.919, 4.192, 16.624], [7.832, 1.973, 14.453], [3.177, 0.099, 16.894], [3.226, 2.631, 17.069], [4.968, 5.309, 13.651], [8.057, 4.938, 12.337], [5.213, 9.525, 16.661], [4.149, 6.981, 12.43], [2.002, 2.48, 14.754], [5.409, 1.19, 16.866], [5.995, 9.038, 12.543], [9.037, 9.335, 17.116], [3.855, 8.13, 15.442], [1.908, 8.82, 16.591], [1.82, 3.761, 13.116], [-0.031, 2.212, 10.915], [0.512, 8.33, 12.696], [0.586, 9.337, 18.375], [5.955, 6.37, 15.64], [1.962, 6.685, 11.123], [9.437, 4.904, 17.934], [3.78, 9.012, 13.302], [4.803, -0.031, 14.686], [10.365, 6.346, 15.18], [8.259, 5.622, 19.729], [4.099, 8.015, 18.006]]}, "run_times": ["melt and quench of 2 cells with the learned potential PET-MAD, 64 runs (174 atoms): 2,977 to 5,186 s each on 4 vCPUs (AMD EPYC, Intel Xeon).", "r²SCAN relaxation in VASP, 128 runs (174 atoms): 2,202 to 7,858 s each on 16 vCPUs (AMD EPYC, Intel Xeon).", "HSE06 single point in VASP, 4 runs (174 atoms): 1,638 to 2,605 s each on 16 vCPUs (AMD EPYC, Intel Xeon)."]}